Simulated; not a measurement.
{"formula": "ZrZn2Ge", "space_group": "I4/mmm", "property": "optical response and colour of a metal", "method": {"name": "r²SCAN", "program": "dft", "known_error": "In our tests on 21 metals, its reflectance near 633 nm missed the measured one by 4 percentage points in the median, but by 19 to 28 in copper, TiN and AuAl₂, and in an earlier test by 38 in VN."}, "notes": ["The spectrum is that of independent particles, without local fields or spin–orbit coupling. The free electrons' damping isn't calculated, but taken as 0.1 eV. The transitions between bands are smeared by 0.1 eV, and their lifetimes, which would smooth peaks and dips, are left out.", "A reflectance is a flat surface's at normal incidence, and the colour is that of its mirror reflection in daylight. They and ε are means over polarisations. The film is free-standing and has that mean ε, and the sunlight is AM1.5G. The sphere is far smaller than the wavelength, and a value for a range is a mean over photon energy.", "The lowest plasmon is taken as the first energy at which ε₁ rises through zero with an ε₂ under 2, or under 5 if that zero is sharp. The strongest peak of energy loss can lie far higher. Over 8 eV ε₁ often grazes zero, so the plasmon can be many eV wide, and another zero could have counted. Its energy hasn't been tested against measurement."], "caution": "The crystal's structure or ground state is in some doubt; see the notes after the results.", "values": {"unscreened_plasma_energy_of_free_electrons_eV": 4.24, "least_unscreened_plasma_energy_over_polarisations_eV": 3.41, "polarisation_of_plasmon_and_onset": "across c", "lowest_plasmon_eV": 15.44, "interband_onset_eV": null, "reflectance_percent": {"450 nm": 54, "550 nm": 56, "633 nm": 56, "650 nm": 56}, "permittivity_at_633_nm": {"ε1": 5.8, "ε2": 27}, "interband_ε2": {"0.5 eV": 30, "0.75 eV": 22, "1 eV": 23, "1.25 eV": 27, "1.5 eV": 28, "2 eV": 27, "3 eV": 19, "5 eV": 10}, "colour_CIELAB": {"L*": 79, "a*": 0, "b*": 2, "C*": 2}, "sunlight_absorbed_by_an_opaque_piece_percent": 44, "daylight_through_a_10_nm_film_percent": 17, "width_of_hyperbolic_range_eV": 0.0, "absorption_of_a_small_sphere_in_water_um2_per_um3": {"400 to 700 nm": 11, "700 to 1350 nm": 4.2}, "mean_interband_ε2_from_800_to_2500_nm": 25}, "structure": {"cell": {"a": 3.941, "c": 17.214}, "sites": [["Zr", "4e", 0, 0, 0.126], ["Zn", "4c", 0, 0.5, 0], ["Zn", "4e", 0, 0, 0.4001], ["Ge", "4d", 0, 0.5, 0.25]], "relaxed_in": "r²SCAN", "starting_structure": "a calculated one from the Alexandria database"}, "ground_state": {"method": "r²SCAN", "program": "dft", "energy_above_hull_meV_per_atom": 103, "magnetic_order": "none"}, "notes_on_the_results": {"notes": ["The free electrons' plasma energy is 4.24 eV (4.6 across c and 3.4 along c). The plasmon is given for light polarised across c, where the crystal conducts best. That polarisation's ε₁ first rises through zero at 0.86 eV, but with an ε₂ of 25 that is too damped to count as a plasmon. The lowest zero that is sharp, or has little loss, is the plasmon at 15.44 eV.", "Up to 8 eV, the mean ε₂ of the transitions between bands has a local peak of 30 at 1.4 eV. For light polarised across c, the ε₂ of the transitions between bands is already over 1 at 0.3 eV, the lowest energy that is looked at, so no onset is given. A clear window, in which it stays under 1 just above the plasmon, is looked for only where the plasmon lies under 5 eV.", "The absorption of a small sphere of it in water has no strong, clear peak between 0.5 and 5 eV, but rises to 50 μm² per μm³ by 5 eV. The sphere's plasmon needs ε₁ near −3.5 and a small ε₂.", "From 5.06 eV to 5.67 eV, ε₁ is negative for one polarisation and positive for another, and that is the widest of several such stretches. But to count as hyperbolic it has to be larger in size than ε₂ in both, and no such range is 0.05 eV wide. Within that stretch it comes nearest at 5.24 eV, where ε is −4.8 + 10i across c and 1.4 + 9.0i along c.", "The remaining notes are on the crystal's structure and ground state.", "Another structure of this formula, one from Alexandria in space group P4/mmm, lies 62 meV per atom below the crystal."]}, "run_times": {"this_property": ["r²SCAN single point with independent-particle optics (8 atoms, 512 k-points, 103 bands, k·p interpolation between the k-points): 72 s on 4 vCPUs (Intel Xeon)."]}}